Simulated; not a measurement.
{"formula": "KMg(NH)(NH2)", "space_group": "Pnma", "property": "elastic stiffness", "method": {"name": "r²SCAN, from the stresses under strains of about 1% with the atoms relaxed, at 0 K", "program": "dft", "known_error": "In our tests of r²SCAN on semiconductors and insulators without moments, the bulk modulus was typically 6% from the measured one (167 crystals), and the shear modulus 4%, mostly too high (57)."}, "notes": ["The constants are the independent ones, in Voigt's notation, with x along a and y in the plane of a and b.", "The first three moduli are a polycrystal's, as Hill's means of Reuss's and Voigt's bounds, and they give the sound speeds and the Debye temperature. The hydrostatic bulk modulus is a single crystal's, in the limit of zero pressure. The minimum conductivity is Cahill's estimate of what vibrations alone would carry in the same solid fully disordered, at high temperature, and isn't the crystal's.", "An elastically stable crystal can still have unstable vibrations.", "The remaining notes are on the crystal's structure and ground state.", "The gap in r²SCAN is typically 20 to 30% too narrow, by our tests."], "values": {"bulk_modulus_GPa": 19.8, "shear_modulus_GPa": 13.3, "young_modulus_GPa": 32.5, "poisson_ratio": 0.23, "elastically_stable": true, "elastic_constants_GPa": {"C11": 25.0, "C12": 13.8, "C13": 12.4, "C22": 80.4, "C23": 8.5, "C33": 23.5, "C44": 12.6, "C55": 17.2, "C66": 13.5}, "density_g_per_cm3": 1.86, "hydrostatic_bulk_modulus_GPa": 17.6, "bulk_modulus_bounds_GPa": [17.6, 22.0], "shear_modulus_bounds_GPa": [11.6, 14.9], "universal_anisotropy_index": 1.7, "bulk_over_shear_modulus": 1.49, "young_moduli_along_x_y_z_GPa": [17.3, 72.6, 17.3], "linear_compressibilities_along_x_y_z_per_TPa": [22.8, 5.51, 28.5], "longitudinal_sound_speed_km_per_s": 4.49, "transverse_sound_speed_km_per_s": 2.67, "mean_sound_speed_km_per_s": 2.95, "debye_temperature_K": 384, "minimum_lattice_thermal_conductivity_W_per_m_K": 1.0}, "structure": {"cell": {"a": 9.433, "b": 3.649, "c": 9.788}, "sites": [["K", "4c", 0.2372, 0.25, 0.1713], ["Mg", "4c", 0.4617, 0.25, 0.896], ["N", "4c", 0.0068, 0.25, 0.8106], ["N", "4c", 0.1245, 0.25, 0.4586], ["H", "4c", 0.2328, 0.25, 0.4602], ["H", "8d", 0.0428, 0.0328, 0.8657]], "relaxed_in": "r²SCAN", "starting_structure": "a measured one, of the deuterated compound, from the Crystallography Open Database"}, "ground_state": {"method": "r²SCAN", "program": "dft", "energy_above_hull_meV_per_atom": 0, "magnetic_order": "none"}, "run_times": {"this_property": ["r²SCAN relaxation in a fixed cell for the elastic constants, 7 runs (28 atoms, 72 k-points): from 11 s (1 step) to 22 s (7 steps) on 16 vCPUs (AMD EPYC), summing to 1.9 min."]}}